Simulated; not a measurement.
{"formula": "Cs2LiMoCl6", "space_group": "R-3m", "property": "relaxed structure and formation energy", "method": {"name": "r²SCAN+U+rVV10 (U = 2.7 eV on Mo)", "program": "dft", "known_error": "On oxides and halides with a U in our tests, it missed measured formation enthalpies by 0.03 eV per atom and volumes by 2% on average. Its competing phases and elements may have used any of our builds. Put on one zero, their energies agreed within 0.13 meV per atom in nine of ten, but about one magnetic run in fifty ended in another state."}, "notes": ["A learned potential took the relaxation's first steps, and DFT finished it. No distortion of lower symmetry was looked for, except any that an order of spins or orbitals brings, so the crystal may be unstable against one.", "The hull is built from a list of measured and predicted phases of these elements, in the same method. Most of those were relaxed by a learned potential and then loosely by DFT, which in a few left the potential's cell as it was.", "The energies of the metals with a U, and of O₂, F₂ and Cl₂, each have a shift that is fitted to measured formation enthalpies.", "A label such as Cs1 counts that element's sites, in the structure's order.", "The formation energy is relative to bcc Cs, bcc Li, Mo's fitted energy and Cl₂'s fitted energy.", "Its gap is called direct or indirect in the zone of the magnetic cell, which is twice as large as the crystal's primitive cell and folds its bands.", "r²SCAN+U+rVV10 can choose the wrong magnetic order, or give one to a crystal that really has none."], "caution": "Some of these results are doubtful; see the notes after them.", "values": {"formation_energy_eV_per_atom": -1.947, "energy_above_hull_meV_per_atom": 0, "band_gap_eV": 3.64, "gap_is_direct": true, "least_direct_gap_eV": 3.64, "density_g_per_cm3": 3.62, "volume_Å3_per_atom": 26.66, "magnetic_order": "antiferromagnetic", "kind_of_order_is_decided_in_this_method": true, "net_moment_μB_per_formula_unit": 0.0, "dimensions_of_bonding": 3, "is_polar": false, "nearest_neighbours_Å": {"Mo–Cl": 2.47, "Li–Cl": 2.54, "Cs–Cl": 3.6}, "neighbours": {"Cs1 and Cs2": "12 Cl at 3.60 to 3.66 Å", "Li": "6 Cl (3 at 2.54 and 3 at 2.58 Å) [LiCl₆ octahedron, angles 83 to 93°]", "Mo1 and Mo2": "6 Cl at 2.47 Å [MoCl₆ octahedron]", "Cl1 and Cl2": "1 Mo at 2.47 Å, 1 Li at 2.54 to 2.58 Å and 4 Cs at 3.60 to 3.66 Å"}, "shortest_distances_of_other_pairs_Å": {"Li–Mo": 3.13}, "lowest_mixture_of_other_formulas": [{"formula": "Cs3Mo2Cl9", "space_group": "P6_3/mmc", "share_of_atoms": 0.7, "formation_energy_eV_per_atom": -1.822, "structure_is_from": "the Materials Project"}, {"formula": "Cs3Li2Cl5", "space_group": "Imm2", "share_of_atoms": 0.167, "formation_energy_eV_per_atom": -2.201, "structure_is_from": "the Materials Project"}, {"formula": "LiCl", "space_group": "Fm-3m", "share_of_atoms": 0.133, "formation_energy_eV_per_atom": -2.07, "structure_is_from": "the Materials Project"}], "energy_above_that_mixture_meV_per_atom": -29}, "structure": {"cell": {"a": 7.203, "c": 35.602}, "sites": [["Cs", "6c", 0, 0, 0.1258], ["Cs", "6c", 0, 0, 0.2902], ["Li", "6c", 0, 0, 0.4121], ["Mo", "3a", 0, 0, 0], ["Mo", "3b", 0, 0, 0.5], ["Cl", "18h", 0.1586, 0.8414, 0.4585], ["Cl", "18h", 0.1621, 0.8379, 0.04]], "relaxed_in": "r²SCAN+U+rVV10 (U = 2.7 eV on Mo)", "before_relaxation": {"source": "a calculated one from the Alexandria database", "space_group": "R-3m", "cell": {"a": 7.395, "c": 36.317}, "sites": [["Cs", "6c", 0, 0, 0.1256], ["Cs", "6c", 0, 0, 0.2911], ["Li", "6c", 0, 0, 0.4134], ["Mo", "3a", 0, 0, 0], ["Mo", "3b", 0, 0, 0.5], ["Cl", "18h", 0.1538, 0.8462, 0.4591], ["Cl", "18h", 0.1584, 0.8416, 0.0392]]}}, "notes_on_the_results": {"notes": ["Through its 6 Cl, Li shares a face with 1 Mo, and corners with 3 Mo. Through its 6 Cl, Mo1 shares corners with 6 Li. Through its 6 Cl, Mo2 shares faces with 2 Li. That count leaves out Cs.", "Another structure of this formula, one from the Materials Project in space group Fm-3m, lies 10 meV per atom above the crystal.", "The spins lie 7.2 Å or more apart and hardly couple, so they would be paramagnetic at all but the lowest temperatures.", "Occupations of the d shells' natural orbitals, out of 1 for each spin, with U = 2.7 eV on Mo: Mo1, majority 0.99 × 3, 0.34 × 2 and minority 0.28 × 2, 0.10 × 3; Mo2, majority 0.99 × 3, 0.35 × 2 and minority 0.29 × 2, 0.11, 0.10 × 2.", "The gap in r²SCAN+U+rVV10 may be too narrow, but a U on Mo or W can also open a gap in a crystal that is really a metal."]}, "run_times": {"relaxation_and_ground_state": ["The learned potential PET-MAD, first guess at the structure, which DFT may not use (20 atoms): 17 s on 4 vCPUs (AMD EPYC).", "r²SCAN+U+rVV10 single point, 3 runs (20 atoms, spin-polarised): from 17 s (16 k-points, light settings) to 30 s (25 k-points) on 4 vCPUs (Intel Xeon), summing to 67 s.", "r²SCAN+U+rVV10 single point, 12 runs (spin-polarised): from 11 s (20 atoms, 4×4×4 k-mesh, light settings) to 11 min (80 atoms, 64 k-points) on 16 vCPUs, summing to 18 min.", "r²SCAN+U+rVV10 relaxation (20 atoms, 25 k-points, spin-polarised, 5 steps): 17 s on 16 vCPUs (Intel Xeon).", "r²SCAN+U+rVV10 single point (20 atoms, 16 k-points, light settings): 72 s on 4 vCPUs (Intel Xeon).", "r²SCAN+U+rVV10 single point (20 atoms, 16 k-points, light settings): 49 s on 16 vCPUs (Intel Xeon).", "r²SCAN+U+rVV10 single point with band energies, 2 runs (40 atoms, 128 k-points, spin-polarised): 2.0 min (bands at 21 k-points) and 4.2 min (bands at 56 k-points) on 16 vCPUs (Intel Xeon).", "Together these used 6.9 vCPU-hours."]}}